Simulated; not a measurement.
{"formula": "Si2Se3S", "space_group": "Cm", "property": "point defect", "of": {"defect": "Se on S's site"}, "method": {"name": "r²SCAN+rVV10 supercell at one k-point, searched from several starting structures in PBEsol, corrected for its size, and set against HSE06's band edges", "program": "VASP 6.6.1, with our DFT code for the band edges and the permittivity, and pydefect 0.10.1 for the correction", "known_error": "This sort of defect wasn't checked systematically, but donors' levels deeper than 0.1 eV were 0.4 eV from measured ones on average, and anion vacancies' 0.6 eV; formation energies were 0.5 eV off for Schottky and Frenkel pairs, nearly all in halides, and a like calculation of neutral oxygen vacancies was 0.8 eV off."}, "notes": ["Charges from +2 to −2 were calculated, in a supercell of 48 atoms whose images lie 11.5 Å apart. There, at one mean-value k-point, away from Γ, VASP relaxed 14 defect structures with PBEsol, and then, with r²SCAN+rVV10, the best at each charge that the defect held. A relaxation stops, often at its first step in the second functional, once it is predicted to gain under 4 meV more in the first or 8 meV in the second, and that gain is counted. One that runs out of steps may have up to 50 meV left. The size correction (after Kumagai and Oba) uses a static permittivity of 4.0 to 8.8 by axis.", "An electron that might trap itself beside it wasn't sought. Only the nearest neighbours are listed, so longer bonds may be left out. HSE06 often makes so wide a gap too narrow, by a few tenths of an eV or, in the widest, by over 2 eV, so levels may lie further from one edge or both than is given, and one just inside the true gap may be missed. The edges' error also passes into the formation energies of charged states, and of those with a shallow or localised carrier.", "The remaining notes are on the crystal's structure and ground state.", "The gap in r²SCAN+rVV10 is typically 20 to 30% too narrow, by our tests."], "structure": {"cell": {"a": 11.293, "b": 5.759, "c": 5.856, "beta": 121.02}, "sites": [["Si", "4b", 0, 0.2467, 0], ["Se", "2a", 0.1249, 0, 0.3472], ["Se", "2a", 0.3727, 0, 0.0863], ["Se", "2a", 0.6225, 0, 0.9012], ["S", "2a", 0.8865, 0, 0.6876]], "relaxed_in": "r²SCAN+rVV10", "starting_structure": "a calculated one from the Open Quantum Materials Database"}, "values": {"host_band_gap_eV": 2.89, "stable_charges": [0], "transition_levels": [], "formation_energy_with_fermi_level_at_valence_band_top_eV": {"0": -0.02}, "formation_energy_with_fermi_level_in_mid_gap_eV": -0.02, "growth_for_these_energies": {"favours_the_defect": "most", "chemical_potentials_from_elements_at_0_K_eV": {"Se": 0.0, "S": -0.37}, "in_equilibrium_with": ["the phases into which the crystal would decompose, in its place", "solid SiS₂ from the Materials Project", "solid SiSe₂ (structure by analogy)"]}}, "ground_state": {"method": "r²SCAN+rVV10", "program": "our DFT code", "energy_above_hull_meV_per_atom": 17, "magnetic_order": "none"}, "notes_on_the_results": {"notes": ["Aligned by the mean electrostatic potential, HSE06's valence-band top lies 0.36 eV below r²SCAN+rVV10's, and its conduction-band bottom 0.28 eV above r²SCAN+rVV10's, whose gap is 2.25 eV with the supercell's settings. Unless it is said below, a deep level stays put while those edges move, so its depth changes by that edge's shift.", "The defect is neutral at every Fermi level, with no level in the gap.", "At a charge of 0, it has 2 Si at 2.28 Å, where S had 2 Si at 2.14 Å.", "These energies put the crystal 17 meV per atom above its competing phases of other formulas, which is within the functional's error, so it is taken as level with them, which narrows the chemical potentials' range or fixes them.", "When neutral it costs about nothing, so it mixes freely with the host."]}, "run_times": {"this_property": ["Our DFT code, r²SCAN single point, 2 runs (6 atoms): 9 s (60 k-points) and 13 s (245 k-points) on 4 vCPUs (AMD EPYC).", "Our DFT code, r²SCAN single point with band energies, 3 runs (6 atoms): from 8 s (60 k-points, bands at 15 k-points) to 16 s (60 k-points, bands at 118 k-points) on 4 vCPUs (AMD EPYC), summing to 36 s.", "Our DFT code, HSE06 single point with band energies (6 atoms, 60 k-points, bands at 3 k-points): 42 s on 16 vCPUs (AMD EPYC).", "Our DFT code, r²SCAN DFPT Γ-point phonons, permittivity and Born charges with their ground state (6 atoms, 120 k-points, further k-points of its own for the field's response): 22 s on 16 vCPUs (AMD EPYC).", "pydefect, finite-size charge corrections, 16 runs: 2 to 4 s each on 4 vCPUs (AMD EPYC), summing to 35 s.", "Its runs, timed or not, include those on the perfect crystal, and any on an element, but not those behind its hull of competing phases."]}}